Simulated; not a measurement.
{"formula": "Ba3SrTa2O9", "space_group": "P6_3/mmc", "property": "orbital make-up of the electronic states", "method": {"name": "r²SCAN, with Löwdin's projections of the states", "program": "our DFT code", "known_error": "In our tests on 61 crystals, our DFT code and VASP agreed within 0.05 eV on a centre and 1 point on a share nine times in ten, but another choice of orbitals often changes a share by 10 to 60% of itself, and typically moves a centre by 0.1 eV, or by 0.3 for an early metal's d and 0.7 for a metal's p."}, "notes": ["Our DFT code projects the states on free atoms' orbitals, made orthogonal by Löwdin's method, and our own script averages over energy, so counts and shares are approximate.", "A shell's centre is the mean energy of the middle 80% of its filled states, over all its element's atoms, and its marks are the means around their 10% and 90% points. Its count includes its share of the bonds, so a formally empty shell has one too.", "What a shell has below the lowest energy that is counted, as in the 2s bands of N, O and F, is left out, so its count can be short.", "Energies are from the valence-band top, and states are counted down to −12 eV, or −17 for Ba 5p. A shell may have gaps between its marks, so its centre is a mean and needn't be a level. Weight in a distant band can pull a mark far out, and the centre too.", "The shares of the highest filled and the lowest empty state are means over any states that are degenerate with them. Those within 0.3 eV can differ, since a flatter band nearby can outweigh that state.", "The rest of the states lies in shells that aren't named, such as most elements' outer s, or in no orbital, as between the atoms. Most metals' empty p shells aren't projected on, so their neighbours' counts and shares take in part of that weight.", "The empty d shells of Ba and Sr are projected on for the shares, and not for the counts.", "The d shells of Ba and Sr are wide enough to take in part of the neighbours' states, so their weight in the filled states can be too high.", "These states are calculated without spin–orbit coupling, which would split Ba 5p and Ta 5d.", "The remaining notes are on the crystal's structure and ground state.", "A real form can lie above another if it is made at high pressure or temperature. DFT can also misrank two forms, as r²SCAN puts rutile above anatase, and hcp Co above bcc.", "In a wide-gap oxide of Ti, V, Nb, Ta, Mo or W, the gap in r²SCAN is typically 0 to 15% below the measured edge of absorption, by our tests."], "structure": {"cell": {"a": 6.025, "c": 15.852}, "sites": [["Ba", "2b", 0, 0, 0.25], ["Ba", "4f", "1/3", "2/3", 0.1237], ["Sr", "2a", 0, 0, 0], ["Ta", "4f", "1/3", "2/3", 0.6564], ["O", "6h", 0.5178, 0.0356, 0.25], ["O", "12k", 0.1731, 0.3462, 0.6021]], "relaxed_in": "r²SCAN", "starting_structure": "a calculated one from the Materials Project"}, "values": {"filled_shells": {"Ba 5p": {"electrons_per_atom": 5.9, "centre_eV": -11.07, "lower_mark_eV": -11.4, "upper_mark_eV": -10.4}, "Ta 5d": {"electrons_per_atom": 2.5, "centre_eV": -3.18, "lower_mark_eV": -3.8, "upper_mark_eV": -2.3}, "O 2p": {"electrons_per_atom": 5.1, "centre_eV": -1.79, "lower_mark_eV": -3.5, "upper_mark_eV": -0.5}}, "shares_within_0.3_eV_of_the_valence_band_top_percent": {"O 2p": 96, "Ba 5d": 2, "the rest": 2}, "shares_within_0.3_eV_of_the_conduction_band_bottom_percent": {"Ta 5d": 49, "Ba 5d": 23, "O 2p": 14, "Sr 4d": 8, "the rest": 7}, "shares_of_the_highest_filled_state_percent": {"O 2p": 99, "the rest": 1}, "shares_of_the_lowest_empty_state_percent": {"Ta 5d": 51, "O 2p": 20, "Ba 5d": 16, "Sr 4d": 4, "the rest": 8}}, "ground_state": {"method": "r²SCAN", "program": "our DFT code", "energy_above_hull_meV_per_atom": 15, "magnetic_order": "none"}, "notes_on_the_results": {"notes": ["The highest energy at which Ba 5p holds most of the states is −10.59 eV, and the next band begins 6.65 eV above that.", "The remaining notes are on the crystal's structure and ground state.", "The crystal lies 15 meV per atom above another structure of this formula, a measured one (COD 2020162) in space group P6_3/m."]}, "run_times": {"this_property": ["Our DFT code, r²SCAN single point with density of states, 2 runs (30 atoms, 75 k-points, 484-point k-mesh for the density of states): 34 to 39 s each on 16 vCPUs (AMD EPYC).", "Of these, the runs added for the analysis of the shells (methods run: r²SCAN) used 9.1 vCPU-minutes.", "Of these, the runs added for the analysis of the band edges (methods run: r²SCAN) used 10 vCPU-minutes.", "A calculation may also rest on runs that weren't added for it."]}}